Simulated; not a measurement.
{"formula": "Cs2OsCl4F2", "space_group": "I4/mmm", "property": "effective masses", "method": {"name": "r²SCAN+rVV10 without spin–orbit coupling or phonons, as the bare bands' conductivity masses, averaged over each edge's carriers at 300 K", "program": "The DFT code and BoltzTraP2 26.3.1"}, "notes": ["A carrier's mass is the harmonic mean over directions.", "The distance to the next band is the least at one k-point, among the states within 0.1 eV of the edge.", "Spin–orbit coupling on its heavy atoms can change the masses markedly.", "The moments are held in their order, which a real crystal may have lost at 300 K. Another order, even of nearly the same energy, can halve or double a heavy mass.", "Values are capped at 50 mₑ. A heavier mass is only rough, and the interpolation's noise can make it far too light.", "The remaining notes are on the crystal's structure and ground state.", "Without a U, the gap in r²SCAN+rVV10 of a compound with moments on an open d shell can be several times too narrow.", "With spin–orbit coupling a gap in r²SCAN+rVV10 is usually too narrow, so it needn't be nearer the real one than the gap without.", "The magnetic orders were compared without spin–orbit coupling, which is strong on Os, and can change which is lowest.", "r²SCAN+rVV10 can choose the wrong magnetic order, or give one to a crystal that really has none."], "caution": "Some of these results are doubtful; see the notes after them.", "structure": {"cell": {"a": 6.994, "c": 10.011}, "sites": [["Cs", "4d", 0, 0.5, 0.25], ["Os", "2a", 0, 0, 0], ["Cl", "8h", 0.238, 0.238, 0], ["F", "4e", 0, 0, 0.1912]], "relaxed_in": "r²SCAN+rVV10", "starting_structure": "a calculated one, made by putting other elements into a structure from the Materials Project or the Crystallography Open Database and relaxing it with the learned potential PET-OMat"}, "values": {"electron_mass_mₑ": 41, "electron_masses_by_direction_mₑ": {"in the ab plane": 28, "along c": "over 50"}, "electron_density_of_states_mass_mₑ": 22, "effective_density_of_conduction_states_at_300_K_per_cm3": 2.6e+21, "distance_to_the_next_conduction_band_of_its_spin_eV": 0.0, "hole_mass_mₑ": 2.5, "hole_masses_by_direction_mₑ": {"in the ab plane": 1.7, "along c": "over 50"}, "hole_density_of_states_mass_mₑ": 3.5, "effective_density_of_valence_states_at_300_K_per_cm3": 1.6e+20, "distance_to_the_next_valence_band_of_its_spin_eV": 0.49}, "ground_state": {"method": "r²SCAN+rVV10", "program": "dft", "energy_above_hull_meV_per_atom": 5, "magnetic_order": "antiferromagnetic"}, "notes_on_the_results": {"notes": ["Electrons: 27.8 mₑ in the ab plane and 560 along c, with a harmonic mean of 40.7. Their density-of-states mass, with all bands and valleys, is 22.1 mₑ. At the edge's own wavevector, the next band of its spin lies 0.06 eV higher. Among the states within 0.1 eV of the edge, that vertical distance falls to zero.", "Holes: 1.68 mₑ in the ab plane and 4200 along c, with a harmonic mean of 2.52. Their density-of-states mass, with all bands and valleys, is 3.51 mₑ. At the edge's own wavevector, the next band of its spin lies 0.49 eV lower. Among the states within 0.1 eV of the edge, that vertical distance is no smaller.", "The gap of these bands, 0.84 eV, is well under HSE06's, 2.10, so their edges may be other states than the real ones, or have other shapes.", "The magnetic cell is twice as large as the crystal's primitive cell. That folds the bands, so the next band can be the same one, brought from another wavevector.", "The remaining notes are on the crystal's structure and ground state.", "By the formula's charges, its Os has four 5d electrons, and in an octahedron spin–orbit coupling usually leaves such an ion with no moment (J = 0). So the real crystal may well have no moments on Os, and no order of them. In our tests K₂OsBr₆ and Ba₂YIrO₆ kept their moments even with the coupling, though both are really non-magnetic (Warzanowski et al., doi:10.1103/PhysRevB.108.125120, 2023; and Hammerath et al., arXiv:1707.06027, 2017)."], "on_the_method": {"known_error": "We have no test on magnets or on bands as narrow as its electrons', whose masses depend strongly on the functional, and whose real carriers often hop as small polarons."}}, "run_times": {"this_property": ["r²SCAN+rVV10 single point with band energies, 5 runs (18 atoms, 100 k-points, spin-polarised): from 13 s (bands at 18 k-points) to 95 s (bands at 320 k-points) on 16 vCPUs, summing to 3.5 min.", "BoltzTraP2, band interpolation and Boltzmann transport (18 atoms, 8 bands, 128 irreducible k-points): 4 s on 4 vCPUs (AMD EPYC).", "Together these used 56 vCPU-minutes."]}}